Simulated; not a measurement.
{"formula": "Sr3Lu2O6", "space_group": "I4/mmm", "property": "surface energy and band edges", "of": {"face": "(1 0 3)", "termination": "Sr, with 2 O at 0.73 Å beneath it as cut"}, "method": {"name": "r²SCAN on a slab, with HSE06 for the band edges that are marked so", "program": "dft", "known_error": "In our tests on ten faces, ionisation energies were on average 0.4 eV off in HSE06 and 0.8 in r²SCAN, and up to 1.1 and 1.7 too low (MgO), and seven faces' affinities 0.3 and 0.4 eV off on average, and up to 0.9 and 1.2; the surface energy is untested."}, "notes": ["The band edges are the crystal's own, and leave out the face's states in the gap.", "The cut breaks 23.9 Sr–O (2.67 to 3.01 Å) and 4.0 Lu–O (2.15 Å) bonds per nm², for the two new faces together.", "The slab is bare and stoichiometric. A learned potential (PET-OMat) chose its cut and starting positions, from which r²SCAN relaxed it, with its middle held. A reconstruction may have been missed.", "The remaining notes are on the crystal's structure and ground state.", "The gap in r²SCAN is typically 20 to 30% too narrow, by our tests."], "caution": "Some of these results are doubtful; see the notes after them.", "structure": {"cell": {"a": 4.215, "c": 20.238}, "sites": [["Sr", "2a", 0, 0, 0], ["Sr", "4e", 0, 0, 0.1819], ["Lu", "4e", 0, 0, 0.3996], ["O", "4e", 0, 0, 0.2982], ["O", "8g", 0, 0.5, 0.0806]], "relaxed_in": "r²SCAN", "starting_structure": "a guess, made by putting other elements into a structure that a learned potential had relaxed, and scaling its cell", "slab": {"atoms": 55, "thickness_A": 17.9, "surface_cell": {"a": 4.22, "b": 12.12, "gamma": 100.0}}}, "values": {"surface_energy_J_per_m2": null, "ionisation_energy_eV": 3.25, "electron_affinity_eV": 0.12, "ionisation_energy_hse06_eV": 4.07, "electron_affinity_hse06_eV": -0.17, "gap_at_face_eV": 1.78, "filled_surface_states_above_valence_top_eV": 0.23, "empty_surface_states_below_conduction_bottom_eV": 1.13, "tensile_surface_stress_averaged_over_directions_N_per_m": -0.1, "outer_atoms_move_out_from_slab_middle_A": {"Sr": -0.29}}, "ground_state": {"method": "r²SCAN", "program": "dft", "energy_above_hull_meV_per_atom": 125, "magnetic_order": "none"}, "notes_on_the_results": {"notes": ["Relaxed in a learned potential, the crystal would itself distort in this face's cell. That may have lowered the surface energy by up to 0.09 J/m², so it isn't given as a value. The slab's free planes may have distorted too, so its other values are less sure.", "The lowest of the face's empty states lies only 1.25 eV under the vacuum level, and so may reach well outside the face.", "The surface stress isn't converged with thickness: a thinner slab gives 0.3 N/m."]}, "run_times": {"this_property": ["The learned potential PET-OMat, first guess at the structure, which DFT may not use (11 atoms): 9 s on 4 vCPUs (AMD EPYC).", "The learned potential PET-OMat, screening and relaxations of candidate slabs, 3 runs (at most 128 atoms): from 60 s (1 face) to 12 min (13 faces) on 16 vCPUs (AMD EPYC), summing to 14 min.", "r²SCAN relaxation in a fixed cell, 5 runs (cell with vacuum): from 24 s (22 atoms, 16 k-points, 8 steps) to 69 s (55 atoms, 8 k-points, 10 steps) on 16 vCPUs (AMD EPYC), summing to 3.1 min.", "r²SCAN single point, 7 runs: from 10 s (11 atoms, 60 k-points) to 56 s (33 atoms, 10 k-points, cell with vacuum) on 4 vCPUs (AMD EPYC), summing to 3.2 min.", "r²SCAN single point, 3 runs (cell with vacuum): from 15 s (22 atoms, 25 k-points) to 31 s (55 atoms, 10 k-points) on 16 vCPUs (AMD EPYC), summing to 72 s.", "r²SCAN single point with band energies, 2 runs (55 atoms, 10 k-points, bands at 24 k-points, cell with vacuum): 54 to 59 s each on 16 vCPUs (AMD EPYC).", "r²SCAN single point with band energies, 2 runs (11 atoms, bands at 1 k-point): 6 s (25 k-points) and 7 s (49 k-points) on 4 vCPUs (AMD EPYC).", "HSE06 single point with band energies (11 atoms, 25 k-points, bands at 3 k-points): 6 s on 16 vCPUs (AMD EPYC).", "HSE06 single point, 2 runs (33 atoms, cell with vacuum): 39 s (3 k-points) and 64 s (9 k-points) on 16 vCPUs (AMD EPYC).", "Together these used 6.2 vCPU-hours.", "These runs were for 3 cuts of its faces together."]}}